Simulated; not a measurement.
{"formula": "CrTiV2O10", "space_group": "P-4m2", "property": "Bader charges", "method": {"name": "r²SCAN+rVV10, with Bader's analysis of the density", "program": "our DFT code", "known_error": "In our tests on over 100 crystals, our DFT code's and VASP's mean charges of an element differed by 0.01 e in the median, and by about 0.3 e at most, in perchlorates, where our DFT code's match a calculation with all the electrons."}, "notes": ["Sites are numbered by element in the order of the structure's list, and are given only where an element's atoms differ by 0.05 e or more.", "A Bader charge is not an oxidation state: in a salt it's usually smaller, and in an alloy it also counts how the atoms share the space.", "Our own script averages the atoms' charges, and gives any maximum of the density on a bond between two like atoms of a non-metal or metalloid to those atoms.", "The remaining notes are on the crystal's structure and ground state.", "The gap in r²SCAN+rVV10 is typically 20 to 30% too narrow, by our tests."], "values": {"mean_charges_e": {"Cr": 2.23, "Ti": 2.29, "V": 2.33, "O": -0.92}, "charges_of_unlike_sites_e": {"O1": -0.78, "O2": -0.87, "O3": -1.04}, "mean_basin_volumes_Å3": {"Cr": 7.0, "Ti": 8.4, "V": 6.6, "O": 14.8}}, "structure": {"cell": {"a": 6.54, "c": 4.124}, "sites": [["Cr", "1a", 0, 0, 0], ["Ti", "1b", 0.5, 0.5, 0], ["V", "2g", 0, 0.5, 0.1409], ["O", "2g", 0, 0.5, 0.7561], ["O", "4j", 0.2039, 0, 0.7701], ["O", "4k", 0.2672, 0.5, 0.243]], "relaxed_in": "r²SCAN+rVV10", "starting_structure": "a calculated one from the Materials Project"}, "ground_state": {"method": "r²SCAN+rVV10", "program": "our DFT code", "energy_above_hull_meV_per_atom": 88, "magnetic_order": "none"}, "run_times": {"this_property": ["Our DFT code, r²SCAN+rVV10 single point with Bader charges (14 atoms, 192 k-points): 25 s on 4 vCPUs (AMD EPYC)."]}}